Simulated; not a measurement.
{"film": "amorphous In–Ga–Zn oxide (In:Ga:Zn = 2:1:1)", "defect": "one H in an oxygen vacancy", "method": "Plane-wave PAW DFT in VASP 6.6.1, with the potentials In_d, Ga_d_GW, Zn, O and H, at 450 eV, in a periodic amorphous cell of about 72 metal atoms, made self-consistent at the one k-point (¼, ¼, ¼). Each run begins with a rough one in PBEsol, which in a charged cell gives a BRMIX warning, as it starts from neutral atoms. Every run is a single point at a structure that r²SCAN relaxed in our DFT code, in a cell that a learned potential had quenched. A defect's structure is a minimum from a search about one site. It needn't be the lowest there, nor its charge the stable one. The cell has one defect for about 100 O, and a uniform background cancels any charge. Its O are matched to the perfect film's by the least movement, which also names any vacant site, and a distance from the defect is from the nearest of that site and its H. r²SCAN and LAK are meta-GGAs, and HSE06 is a screened hybrid. A hyperfine coupling, as ESR or ENDOR sees it, is between the cell's one unpaired electron and a nucleus, with the atoms at rest, scalar relativity and no spin–orbit coupling. It has an isotropic (Fermi contact) part and a dipolar one, and its principal values include both. The core's polarisation is included for O, and left out for the metals. The nuclear g-factors are 5.586 for ¹H, −0.758 for ¹⁷O, 1.231 for ¹¹⁵In, 1.344 for ⁶⁹Ga and 0.350 for ⁶⁷Zn, from PySCF's table. An atom's spin is that within its own sphere, so the atoms' spins add up to less than one, and H's small sphere holds only about 37% of a neutral H atom's. The spread is the share of the atoms over which the spin lies, by the participation ratio of their spins' sizes. The pattern's standard deviation is that in field of all the ESR lines together, resolved splittings included, from the couplings of all the cell's In, Ga and H, taken as those isotopes, over all directions, at a g of 2 and in a much greater field. It isn't one line's width, and where one nucleus gives most of it, ESR may see separate lines. In, Ga and Zn count as bonded to O within 2.65, 2.35 and 2.5 Å, and to H within 2.45, 2.2 and 2.25, and H to O within 1.3. Sites with no such form, which can be most of them, give no value. Two sites that lead to one form count once, and a quantity is over those that have it in all its methods.", "film's_making": "The film is modelled by 8 cubic, periodic and stoichiometric cells of 171 atoms, with no surface and no hydrogen of their own. A learned potential cooled each from a melt, at 10 K/ps from 1,900 to 700 K, at no pressure. r²SCAN relaxed the cells to zero pressure, though a cube keeps a shear stress of about 1 GPa, and aged them: it put a vacancy (neutral, and +2) or a proton at each O, or a hydride beside each metal atom, relaxed, undid that and relaxed again, and kept any form that was over 0.04 eV lower with no O–O or metal–metal bond. A wider search can still find lower ones. A sputtered or ALD film isn't made so, and its structure may differ.", "known_errors": "Such a form is almost never the stable one, and many sites have none. Of about 2,100, 99% lay over the mean of the two neighbouring charges in HSE06, and a neutral H atom by 1.7 to 3.2 eV. In eight small radicals in r²SCAN, each element's largest principal values were on average within 3% of those of PySCF with all electrons. In another, whose spin lies in a p orbital of O, r²SCAN's isotropic part there was 50% too large, and HSE06's 4%. At a Zn with spin in its d shell, the core's term that is left out can exceed the isotropic coupling. In six defects' cells in r²SCAN, four k-points moved the largest isotropic coupling by at most 3%, though in three the gap closed, so a larger cell, which wasn't tried, might not hold the electron so. LAK's and HSE06's values are at r²SCAN's structure, and would differ at their own. No second code has repeated a film.", "lab_check": "Against the largest principal values at ten nuclei, of interstitial Zn in ZnSe, H in CaF₂, muonium in MgO and the radicals ZnH, GaO and InO, HSE06's median miss was 5%, with eight within 30%, which passes our bars of 15% and three quarters. r²SCAN's was 5%, and LAK's 6%. But the only Ga and In among them, in GaO and InO, were 46 and 68% too small in HSE06, 30 and 44% in r²SCAN, and 10 and 12% in LAK. We found no measured coupling of a vacancy, or in a film.", "summary_of": "Hyperfine couplings", "density_g/cm³": 6.1, "cells": 7, "the standard deviation of the whole ESR pattern at charge 0 (with one electron trapped on metals), in mT": {"values": 12, "how_many_of_those_are_of_a_form_that": {"lies over another that a wider search found at its site": 4, "is shallow in r²SCAN, and may ionise in a larger cell": 6, "is a separate and much higher structure": 1, "relaxes to another structure in HSE06, and ionises": 1}, "mean": {"r²SCAN": 265.5, "LAK": 272.0, "HSE06": 279.8}, "standard_deviation": {"r²SCAN": 209.2, "LAK": 221.4, "HSE06": 221.5}}, "¹H's isotropic coupling at an H that isn't a hydroxyl's at charge 0 (with one electron trapped on metals), in MHz": {"values": 12, "how_many_of_those_are_of_a_form_that": {"lies over another that a wider search found at its site": 4, "is shallow in r²SCAN, and may ionise in a larger cell": 6, "is a separate and much higher structure": 1, "relaxes to another structure in HSE06, and ionises": 1}, "mean": {"r²SCAN": 91, "LAK": 83, "HSE06": 82}, "standard_deviation": {"r²SCAN": 80, "LAK": 74, "HSE06": 75}, "least": {"r²SCAN": 7, "LAK": 5, "HSE06": 6}, "most": {"r²SCAN": 238, "LAK": 220, "HSE06": 217}}, "¹¹⁵In's isotropic coupling at the metal with the most spin at charge 0 (with one electron trapped on metals), in MHz": {"values": 7, "how_many_of_those_are_of_a_form_that": {"lies over another that a wider search found at its site": 2, "is shallow in r²SCAN, and may ionise in a larger cell": 5}, "mean": {"r²SCAN": 3488, "LAK": 3606, "HSE06": 3699}, "standard_deviation": {"r²SCAN": 2110, "LAK": 2266, "HSE06": 2219}, "least": {"r²SCAN": 1586, "LAK": 1677, "HSE06": 1705}}, "⁶⁹Ga's isotropic coupling at the metal with the most spin at charge 0 (with one electron trapped on metals), in MHz": {"values": 5, "how_many_of_those_are_of_a_form_that": {"lies over another that a wider search found at its site": 2, "is shallow in r²SCAN, and may ionise in a larger cell": 1, "is a separate and much higher structure": 1, "relaxes to another structure in HSE06, and ionises": 1}, "standard_deviation": {"r²SCAN": 739, "LAK": 807, "HSE06": 743}, "least": {"r²SCAN": 971, "LAK": 992, "HSE06": 1058}, "most": {"r²SCAN": 2781, "LAK": 2993, "HSE06": 2880}}}